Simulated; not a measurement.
{"formula": "Cs3Ce2NpTe6", "space_group": "C2/m", "property": "altermagnetism and spin splitting", "method": {"name": "r²SCAN+rVV10", "program": "dft", "known_error": "Its classing of a given order agreed with a second analysis for all 137 antiferromagnets in our tests, so it is as sure as the calculated order and structure."}, "notes": ["These values belong to the calculated collinear order, which may well not be the real one, and another order would have others.", "The values leave out spin–orbit coupling.", "The remaining notes are on the crystal's structure and ground state.", "r²SCAN leaves the 4f electron of trivalent Ce at the Fermi level, which can make an insulator a metal. A partly filled 4f shell has several states in r²SCAN, and a calculation can end in one that is up to 0.1 eV per atom above the lowest.", "A partly filled 5f shell has several states in r²SCAN, and a calculation can end in one that is up to 0.1 eV per atom above the lowest, with another gap and another ranking of the magnetic orders.", "The moments on neptunium are the spins alone, without the orbital moment, which opposes the spin and is usually as large or larger. The real moments on neptunium, and their order, may be quite different, or they may vanish.", "The ground state's band edges weren't searched for again with spin–orbit coupling, so its gap with that may be too wide. The ground state's two gaps alone don't show whether spin–orbit coupling has inverted the bands.", "With spin–orbit coupling a gap in r²SCAN+rVV10 is usually too narrow, unless the bands are inverted, so it needn't be nearer the real one than the gap without.", "r²SCAN+rVV10 can choose the wrong magnetic order, or give one to a crystal that really has none."], "caution": "The crystal's structure or ground state is in some doubt; see the notes after the results.", "structure": {"cell": {"a": 8.088, "b": 14.014, "c": 9.242, "beta": 106.96}, "sites": [["Cs", "2a", 0, 0, 0], ["Cs", "4g", 0, 0.3323, 0], ["Ce", "4h", 0, 0.1665, 0.5], ["Np", "2d", 0, 0.5, 0.5], ["Te", "4i", 0.2349, 0, 0.6963], ["Te", "8j", 0.2306, 0.3348, 0.6959]], "relaxed_in": "r²SCAN+rVV10", "starting_structure": "a calculated one from the Alexandria database"}, "values": {"is_altermagnet": false, "largest_spin_moment_within_a_sphere_μB": 3.83}, "ground_state": {"method": "r²SCAN+rVV10", "program": "dft", "energy_above_hull_meV_per_atom": 0, "magnetic_order": "antiferromagnetic", "kind_of_order_is_decided_in_this_method": false}, "notes_on_the_results": {"notes": ["In the calculated order, Np spins are parallel out to 8.09 Å, and opposed in all of the Np–Np pairs at 9.24 Å and in all at 10.35 Å. In the calculated order, Ce spins are parallel out to 8.09 Å, and opposed in all of the Ce–Ce pairs at 9.24 Å and in none at 9.34 Å. The real crystal's pattern can be another.", "It isn't an altermagnet, since a translation takes one spin's atoms to the other's, which makes the two spins' bands the same at every k-point. None of the orders that were searched is one.", "The remaining notes are on the crystal's structure and ground state.", "Beside the open 4f shell of trivalent Ce, the gap in r²SCAN+rVV10 usually opens at the 4f levels, and one of this size was typically a third of HSE06's in our tests."]}}